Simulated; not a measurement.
{"formula": "SrAgW2O8", "space_group": "P-1", "property": "magnetic ordering temperature, exchange couplings and magnons", "method": {"name": "r²SCAN linear response, with a classical Monte Carlo", "program": "The DFT code and UppASD 6.0.2", "known_error": "Our tests had too few crystals with such spins to give its error."}, "notes": ["The spins are turned slightly, with all the electrons free to relax, and the energy is mapped on E = −Σ J e·e over pairs of unit vectors, so a positive J favours parallel spins.", "The magnons are from linear spin-wave theory without anisotropy.", "The response is on a k-mesh of 90 points, with 252 empty bands and a smearing of 0.05 eV.", "The Curie–Weiss temperature is much rougher than an ordering temperature, and can have the wrong sign where couplings compete.", "A coupling's neighbours are the number of such pairs that an atom of its first site has, on average.", "With the same couplings, quantum spins S would have mean-field and Curie–Weiss temperatures (S + 1)/S times as large as these classical ones.", "The values leave out spin–orbit coupling.", "The remaining notes are on the crystal's structure and ground state.", "r²SCAN can choose the wrong magnetic order, or give one to a crystal that really has none."], "caution": "Some of these results are doubtful; see the notes after them.", "values": {"neel_temperature_K": 45, "mean_field_temperature_K": 135, "curie_weiss_temperature_K": -143, "model_keeps_the_order": true, "magnon_bandwidth_meV": 105, "fastest_magnon_speed_km_per_s": 91, "slowest_magnon_speed_km_per_s": 4.8, "mean_spins_with_what_they_induce_μB": {"Ag": 0.75}, "chief_couplings": [{"pair": "Ag–Ag", "distance_Å": 4.99, "neighbours": 2, "spins": "opposed", "J_meV": -2.4}, {"pair": "Ag–Ag", "distance_Å": 6.27, "neighbours": 2, "spins": "parallel", "J_meV": -1.4}, {"pair": "Ag–Ag", "distance_Å": 6.47, "neighbours": 2, "spins": "opposed", "J_meV": -15.4}, {"pair": "Ag–Ag", "distance_Å": 9.7, "neighbours": 2, "spins": "parallel", "J_meV": 1.3}, {"pair": "Ag–Ag", "distance_Å": 9.78, "neighbours": 2, "spins": "opposed", "J_meV": -0.06}]}, "structure": {"cell": {"a": 4.992, "b": 6.269, "c": 6.239, "alpha": 68.28, "beta": 89.06, "gamma": 69.02}, "sites": [["Ag", "1a", 0, 0, 0], ["Sr", "1f", 0.5, 0, 0.5], ["W", "2i", 0.2526, 0.4841, 0.831], ["O", "2i", 0.1312, 0.3187, 0.1751], ["O", "2i", 0.2343, 0.2253, 0.7769], ["O", "2i", 0.2946, 0.6813, 0.5599], ["O", "2i", 0.3541, 0.6919, -0.0003]], "relaxed_in": "r²SCAN", "starting_structure": "a calculated one from the Alexandria database"}, "ground_state": {"method": "r²SCAN", "program": "dft", "energy_above_hull_meV_per_atom": 41, "magnetic_order": "antiferromagnetic"}, "notes_on_the_results": {"notes": ["In this calculation it is an insulator, with a gap of 0.45 eV. That is judged on a k-mesh, between whose points so narrow a gap may close. Divalent silver is like divalent copper, for which KCuF₃ came out over four times too warm, and it has hardly been tested here.", "All of one atom's couplings add up to: Ag +34.8 meV. In such a sum each counts as positive where it favours this order. The model fades them out between 7 and 14 Å, and each sum is of the faded ones, though the chief couplings are given whole. In the model, parallel spins lie 36 meV per spin above this order, with the structure held.", "In the model this order is stable against every small turn, so no spiral, canting or other order lies lower.", "In one direction its order has next to no stiffness, since its layers or chains are hardly coupled or since couplings cancel, and a lone layer or chain of such spins never quite orders. So the Monte Carlo's figure is only an estimate: the temperature at which the order spreads across the finite sample that was simulated, or across one of its layers. Whether and where the real crystal orders would depend on its anisotropy and on quantum fluctuations, which are left out.", "The remaining notes are on the crystal's structure and ground state.", "Without a U, the gap in r²SCAN of a compound with moments on an open d shell can be several times too narrow."]}, "run_times": {"this_property": ["r²SCAN single point (24 atoms, 60 k-points, spin-polarised, light settings): 13 s on 16 vCPUs (AMD EPYC).", "r²SCAN single point with exchange couplings (24 atoms, 90 k-points, spin-polarised): 10 min on 16 vCPUs (AMD EPYC).", "UppASD, classical Heisenberg Monte Carlo temperature scan with the model's ground state and spin waves (2 spins and 68 couplings per cell, supercells of some thousands of spins): 45 s on 16 vCPUs (AMD EPYC).", "Together these used 3.0 vCPU-hours."]}}